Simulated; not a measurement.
{"formula": "Sc5Hf", "space_group": "Amm2", "property": "plasma frequency and Fermi velocity", "method": {"name": "r²SCAN", "program": "The DFT code and BoltzTraP2 26.3.1", "known_error": "In our tests on 28 metals, its plasma frequencies missed the measured ones by 13% in the median and were mostly too high, most of all in the magnets Fe and FeSn, at 1.7 and 2.6 times the measured."}, "notes": ["BoltzTraP2 interpolated the bands from 252 irreducible k-points. The sums over the Fermi surface are at 300 K, without spin–orbit coupling. The plasma frequency is Drude's, unscreened. All electrons are taken to have one mean free path λ, which isn't calculated. Correlations that make electrons heavier are left out.", "These are the figures of the magnetic order that is given, and can change much with that order."], "caution": "The crystal's structure or ground state is in some doubt; see the notes after the results.", "structure": {"cell": {"a": 5.246, "b": 3.265, "c": 17.018}, "sites": [["Sc", "2a", 0, 0, 0], ["Sc", "2a", 0, 0, 0.3314], ["Sc", "2a", 0, 0, 0.6632], ["Sc", "2b", 0.5, 0, 0.2182], ["Sc", "2b", 0.5, 0, 0.891], ["Hf", "2b", 0.5, 0, 0.553]], "relaxed_in": "r²SCAN", "starting_structure": "a calculated one from the Alexandria database"}, "values": {"plasma_frequency_eV": 2.78, "rms_fermi_velocity_1e5_m_per_s": 2.59, "resistivity_times_mean_free_path_1e-16_ohm_m2": 17.5, "lowest_plasma_frequency_eV": 2.08, "highest_plasma_frequency_eV": 3.41, "resistivity_times_mean_free_path_along_best_axis_1e-16_ohm_m2": 11.7, "resistivity_times_mean_free_path_along_worst_axis_1e-16_ohm_m2": 30.5, "spin_polarisation_of_current_percent": 4}, "ground_state": {"method": "r²SCAN", "program": "dft", "energy_above_hull_meV_per_atom": 32, "magnetic_order": "ferromagnetic", "kind_of_order_is_decided_in_this_method": false}, "notes_on_the_results": {"notes": ["The plasma frequency is 3.41 eV along a, 2.70 along b and 2.08 along c, with a root mean square of 2.78.", "The resistivity times λ is 11.7 × 10⁻¹⁶ Ω m² along a, 18.7 along b and 30.5 along c, with a harmonic mean of 17.5.", "The mean plasma frequency is 2.01 eV for the majority spin and 1.93 eV for the minority spin, which add in squares. In these sums the two spins have 0.46 and 0.62 states per eV and atom, with root-mean-square velocities of 2.86 and 2.36 × 10⁵ m/s. With one relaxation time, the current's spin polarisation is 4%, in favour of the majority spin.", "The remaining notes are on the crystal's structure and ground state.", "The magnetic order is undecided, since the lowest states are too close to rank with confidence. DFT often gives a metal weak moments that the real one lacks, so this one's may not be real."]}, "run_times": {"this_property": ["r²SCAN single point with band energies, 3 runs (6 atoms, 864 k-points, spin-polarised): from 22 s (bands at 98 k-points) to 49 s (bands at 320 k-points) on 16 vCPUs (AMD EPYC), summing to 1.7 min.", "BoltzTraP2, band interpolation and Boltzmann transport, 2 runs (6 atoms, 14 bands): 4 s (252 irreducible k-points) and 5 s (98 irreducible k-points) on 4 vCPUs (AMD EPYC).", "Together these used 28 vCPU-minutes."]}}